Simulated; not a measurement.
{"formula": "Rb2CeCuCl8", "space_group": "P-1", "property": "relaxed structure and formation energy", "method": {"name": "r²SCAN+U+rVV10 (U = 3 eV on Cu)", "program": "dft", "known_error": "On oxides, oxysalts and halides of mono- and divalent Cu in our tests, each left out of the fit of its elements' energies, it missed measured formation enthalpies by 0.02 eV per atom on average."}, "notes": ["A learned potential took the relaxation's first steps, and DFT finished it. No distortion of lower symmetry was looked for, except any that an order of spins or orbitals brings, so the crystal may be unstable against one.", "The hull is built from a list of measured and predicted phases of these elements, in the same method. Most of those were relaxed by a learned potential and then loosely by DFT, which in a few left the potential's cell as it was.", "The energies of the metals with a U, and of O₂, F₂ and Cl₂, each have a shift that is fitted to measured formation enthalpies.", "A label such as Cl1 counts that element's sites, in the structure's order.", "The formation energy is relative to bcc Rb, fcc Ce, Cu's fitted energy and Cl₂'s fitted energy.", "Our list of phases has no other structure of this formula, so none was compared.", "Its gap is called direct or indirect in the zone of the magnetic cell, which is twice as large as the crystal's primitive cell and folds its bands.", "In our tests on five chlorides and bromides, the gap in r²SCAN with a U was up to 1.5 eV too narrow.", "r²SCAN+U+rVV10 can choose the wrong magnetic order, or give one to a crystal that really has none."], "caution": "Some of these results are doubtful; see the notes after them.", "values": {"formation_energy_eV_per_atom": -1.85, "energy_above_hull_meV_per_atom": 62, "band_gap_eV": 1.29, "gap_is_direct": true, "least_direct_gap_eV": 1.29, "density_g_per_cm3": 3.01, "volume_Å3_per_atom": 30.25, "magnetic_order": "antiferromagnetic", "kind_of_order_is_decided_in_this_method": true, "net_moment_μB_per_formula_unit": 0.0, "dimensions_of_bonding": 3, "is_polar": false, "nearest_neighbours_Å": {"Cu–Cl": 2.21, "Ce–Cl": 2.59, "Rb–Cl": 3.2}, "neighbours": {"Rb": "8 Cl at 3.20 to 3.52 Å", "Ce": "6 Cl (2 at 2.59, 2 at 2.62 and 2 at 2.69 Å) [CeCl₆ octahedron, angles 84 to 96°]", "Cu": "6 Cl (2 at 2.21, 2 at 2.42 and 2 at 3.02 Å) [CuCl₆ octahedron, uneven bonds, angles 81 to 99°]", "Cl1": "1 Cu at 2.21 Å and 3 Rb (1 at 3.20, 1 at 3.47 and 1 at 3.52 Å)", "Cl2": "1 Cu at 2.42 Å, 1 Ce at 2.69 Å and 1 Rb at 3.39 Å", "Cl3": "1 Ce at 2.59 Å and 2 Rb at 3.23 and 3.29 Å", "Cl4": "1 Ce at 2.62 Å, 1 Cu at 3.02 Å and 2 Rb at 3.25 and 3.39 Å"}, "lowest_mixture_of_other_formulas": [{"formula": "Rb2CeCl6", "space_group": "P-3m1", "share_of_atoms": 0.75, "formation_energy_eV_per_atom": -2.298, "structure_is_by_analogy": true}, {"formula": "CuCl2", "space_group": "C2/m", "share_of_atoms": 0.25, "formation_energy_eV_per_atom": -0.754, "structure_is_from": "the Materials Project"}], "energy_above_that_mixture_meV_per_atom": 62}, "structure": {"cell": {"a": 6.727, "b": 7.486, "c": 8.028, "alpha": 75.82, "beta": 72.17, "gamma": 73.27}, "sites": [["Rb", "2i", 0.3901, 0.3609, 0.3251], ["Ce", "1a", 0, 0, 0], ["Cu", "1b", 0, 0, 0.5], ["Cl", "2i", 0.1419, 0.6921, 0.5527], ["Cl", "2i", 0.2374, 0.0268, 0.205], ["Cl", "2i", 0.1849, 0.6434, 0.015], ["Cl", "2i", 0.2775, 0.0735, 0.6974]], "relaxed_in": "r²SCAN+U+rVV10 (U = 3 eV on Cu)", "before_relaxation": {"source": "a calculated one from the Alexandria database", "space_group": "P-1", "cell": {"a": 7.083, "b": 7.936, "c": 8.27, "alpha": 75.39, "beta": 72.38, "gamma": 69.32}, "sites": [["Rb", "2i", 0.3732, 0.3484, 0.3343], ["Ce", "1a", 0, 0, 0], ["Cu", "1b", 0, 0, 0.5], ["Cl", "2i", 0.1587, 0.7001, 0.5441], ["Cl", "2i", 0.2088, 0.0263, 0.2155], ["Cl", "2i", 0.2124, 0.656, 0.0089], ["Cl", "2i", 0.2767, 0.0779, 0.7237]]}}, "notes_on_the_results": {"notes": ["Through its 6 Cl, Ce shares edges with 2 Cu. Through its 6 Cl, Cu shares edges with 2 Ce. That count leaves out Rb.", "Occupations of the d shells' natural orbitals, out of 1 for each spin, with U = 3 eV on Cu: Cu, majority 1.00 × 3, 0.99 × 2 and minority 1.00 × 3, 0.99, 0.45.", "The electrons with a U may settle in several states, and this is the lowest that a search found in this cell."]}, "run_times": {"relaxation_and_ground_state": ["The learned potential PET-MAD, first guess at the structure, which DFT may not use (12 atoms): 17 s on 4 vCPUs (AMD EPYC).", "r²SCAN+U+rVV10 single point, 24 runs (spin-polarised): from 11 s (12 atoms, 24 k-points, light settings) to 94 s (12 atoms, 144 k-points) on 16 vCPUs (Intel Xeon), summing to 15 min.", "r²SCAN+U+rVV10 single point, 3 runs (12 atoms, 18 k-points, light settings): from 48 s (spin-polarised) to 63 s on 4 vCPUs (Intel Xeon), summing to 2.7 min.", "r²SCAN+U+rVV10 search for the lowest filling of the orbitals, 2 runs (spin-polarised, light settings): 42 s (12 atoms, 8 k-points) and 69 s (24 atoms, 4 k-points) on 4 vCPUs (Intel Xeon).", "r²SCAN+U+rVV10 relaxation, 2 runs (12 atoms, 60 k-points, spin-polarised): 92 s (2 steps) and 12 min (18 steps) on 16 vCPUs (Intel Xeon).", "r²SCAN+U+rVV10 single point with band energies, 2 runs (24 atoms, 72 k-points, spin-polarised): 2.6 min (bands at 40 k-points) and 3.8 min (bands at 94 k-points) on 16 vCPUs (Intel Xeon).", "Together these used 9.6 vCPU-hours."]}}